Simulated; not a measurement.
{"formula": "HfPdGa", "space_group": "P6_3/mmc", "property": "electric field gradients and quadrupole couplings", "method": {"name": "r²SCAN", "program": "our DFT code", "known_error": "These runs use our DFT code's usual PAW data, as the ground state did."}, "notes": ["The gradients are for atoms at rest. Vzz is the tensor's principal value of largest size. A coupling is the size of eQVzz/h, for the isotope's tabulated quadrupole moment Q (Stone, IAEA, INDC(NDS)-0833, 2021).", "Spin–orbit coupling is left out, which can move the gradients at and beside Hf. In our tests it moved some heavy elements' by next to nothing, and Bi's in Bi₂Se₃ by over half.", "The gradients are those of the magnetic state, whose order, uneven filling of the orbitals or slight distortion can give a site a gradient or an asymmetry that the structure's symmetry forbids. Where it makes a site's atoms differ, the largest is given. An NQR line leaves out the hyperfine field of that order, which would split it."], "caution": "Some of these results are doubtful; see the notes after them.", "structure": {"cell": {"a": 4.447, "c": 5.883}, "sites": [["Hf", "2a", 0, 0, 0], ["Pd", "2c", "1/3", "2/3", 0.25], ["Ga", "2d", "1/3", "2/3", 0.75]], "relaxed_in": "r²SCAN", "starting_structure": "a calculated one from the Alexandria database"}, "values": {"sites": {"Hf": {"Vzz_1e21_V_per_m2": -11.7, "asymmetry": 0.02, "isotope": "177Hf", "quadrupole_coupling_size_MHz": 951, "highest_NQR_line_MHz": 204}, "Pd": {"Vzz_1e21_V_per_m2": 9.84, "asymmetry": 0.01, "isotope": "105Pd", "quadrupole_coupling_size_MHz": 157, "highest_NQR_line_MHz": 47.1}, "Ga": {"Vzz_1e21_V_per_m2": 11.5, "asymmetry": 0.0, "Vzz_axis": "along c", "isotope": "69Ga", "quadrupole_coupling_size_MHz": 47.6, "highest_NQR_line_MHz": 23.8}}}, "ground_state": {"method": "r²SCAN", "program": "our DFT code", "energy_above_hull_meV_per_atom": 54, "magnetic_order": "antiferromagnetic", "kind_of_order_is_decided_in_this_method": false}, "notes_on_the_results": {"notes": ["By Löwdin's projections in our DFT code, Ga's p orbital along the axis of Vzz holds 0.73 electrons, and the two across it 0.93 each on average. These counts move charge from anions to cations, so they compare only between sites with like neighbours, and to about 0.03 electron. In our tests an imbalance of under 0.2 electron followed the gradient poorly.", "The gradient at Pd is what is left of large parts that cancel. In our repeats of gradients over 0.3 × 10²¹ V/m² that passed our other checks, our DFT code's and VASP's sizes differed by over a quarter at 3 of 36 sites of Pd.", "At Hf and Pd, a coarser mesh of k-points may change the gradient by up to a quarter, or by 0.04 × 10²¹ V/m² where it is small.", "The remaining notes are on the crystal's structure and ground state.", "The crystal lies 54 meV per atom above another structure of this formula, one built by analogy with a form of HfPdGe, in space group P2_1/m.", "Another structure of this formula, a measured one (COD 8102958) in space group P-62c, lies 49 meV per atom below the crystal.", "The magnetic order is undecided, since the lowest states are too close to rank with confidence. Only some starts reach its moments, and DFT often gives such a metal moments that the real one lacks, so this one's may not be real."]}, "run_times": {"this_property": ["Our DFT code, r²SCAN single point with electric field gradients (12 atoms, 1,080 k-points, spin-polarised): 3.6 min on 16 vCPUs (Intel Xeon).", "Our DFT code, r²SCAN single point with electric field gradients on a coarser k-mesh as a check (12 atoms, 540 k-points, spin-polarised): 91 s on 16 vCPUs (Intel Xeon).", "Our DFT code, r²SCAN single point, 2 runs (12 atoms, 864 k-points, spin-polarised): 3.0 to 3.8 min each on 16 vCPUs (Intel Xeon).", "Together these used 3.2 vCPU-hours."]}}